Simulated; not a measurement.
{"property": "adsorption energy", "adsorbate": "SbCl3", "adsorbate_name": "antimony trichloride", "adsorbate_formula": "Cl3Sb", "surface": "bare Cu(111)", "series": ["Adsorption of compounds of Sb on bare Cu(111), changing the ligands", "Adsorption of the compounds MCl3 on bare Cu(111), changing the central atom M", "Adsorption of SbCl3 on the metals, nitrides and oxides that meet in selective deposition, changing the surface"], "definition": "The energy of the slab with one adsorbate, less those of the relaxed clean slab and the free adsorbate, so that a negative one means binding. It has no zero-point, thermal or spin–orbit term.", "method": "Plane-wave PAW DFT, with a dipole correction and Gaussian smearing of 0.2 eV, extrapolated to none. r²SCAN+rVV10 relaxed the slabs at a cutoff of 570 eV with a shifted 2×2 mesh, and their energies are single points with a shifted 4×4 mesh. rev-vdW-DF2 and vdW-DF2 each relaxed the lowest structure and its references again, with no search of its own (so a looser form may be lower in it) and with the slab scaled to its own lattice, at 510 eV (570 for vdW-DF2). The free adsorbate is in a box, at Γ with 0.01 eV of smearing. The DFT code's cutoffs are the middle of a smooth edge, and its single points have its search for lower electronic states. The slab's runs have no spin.", "slab": "The slab was cut from the bulk crystal, with 4 atomic layers. The lowest 2 are held at the bulk's places. Its cell has 64 Cu, and one adsorbate on one side, which is 1.14 per nm².", "search": "The learned potential PET-MAD with D3 and another learned potential proposed poses from 208 starts and 48 further moves. DFT took a few steps in 12 trials, and went on to relax 5. The search was for the whole molecule, and didn't look for its reactions, whose products may lie much lower. Starts were put in contact, so a barrier may lie between the gas and a structure here.", "known_errors": "Against 16 measured energies of NH₃ and small organic molecules on Cu, Ag, Au and Pt, r²SCAN+rVV10 failed our check. It missed them by 0.22 eV on average (31% of their mean), always binding too strongly, and changes between like cases by 0.22 eV (42%). The other methods' errors in the energies were 11% in rev-vdW-DF2, 34% in vdW-DF2 and 55% in RPBE (4 cases). None of those adsorbates had Cl or Sb. Against the RPA on its own structures, on Cu, Ru, Mo and TiN, r²SCAN+rVV10 bound molecules more strongly by 0.42 eV on average (44%, in 38 cases), and atoms and radicals by 0.45 eV (12%, in 17). rev-vdW-DF2 did so by 21% and 13%. In 70 random cases, two searches that were at least as thorough as this one differed by over 0.05 eV in five (by up to 1.2 eV, or about 50%), and in a sixth only one of them found a minimum with the molecule whole. So a lower structure is missed in a few per cent or more. In 25 cases, 1.3 to 2 times the area moved the energy by 0.02 eV on average (1%), and 0.19 at most. On ten metallic faces two more held layers moved CO's and O's energies by 0.06 eV on average (2%), and by 0.13 at most.", "adsorption_energy_eV": {"r²SCAN+rVV10": -1.04, "rev-vdW-DF2": null, "vdW-DF2": -0.49}, "why_null": {"rev-vdW-DF2": "It didn't keep this form in that functional. It is split into Cl2Sb (bonded to the surface's Cu) and Cl (bonded to the surface's Cu). Within the adsorbate 1 Sb–Cl bond opened."}, "agreement": "The 2 functionals agree on the sign. They span 0.55 eV, or 53% of r²SCAN+rVV10's value.", "lower_product_from_another_start": {"about": "So in r²SCAN+rVV10 the whole adsorbate is at best metastable. The barrier to this wasn't calculated and may be high, and other products may lie lower.", "binding": "It is split into Sb (bonded to the surface's Cu) and 3 × Cl (bonded to the surface's Cu). Within the adsorbate 3 Sb–Cl bonds opened.", "energy_from_the_same_zero_eV": {"r²SCAN+rVV10": -4.02, "rev-vdW-DF2": -3.14, "vdW-DF2": -1.96}}, "log10_of_the_desorption_rate_per_s": {"about": "Only an estimate, which takes the binding energy for the barrier. Its prefactor of 1e16 per second is assumed, and could be off by two or three powers of ten. Each 0.1 eV of error in the energy is about another, and r²SCAN+rVV10 mostly binds too strongly, so the true rate is probably higher, and may lie outside the range. A reaction may come first.", "150 °C": {"r²SCAN+rVV10": 4, "range_over_the_functionals": [4, 10]}, "300 °C": {"r²SCAN+rVV10": 7, "range_over_the_functionals": [7, 12]}}, "in_r²SCAN+rVV10": {"geometry": {"about": "A bond here is a distance within 0.4 Å of the sum of two covalent radii, or 0.3 Å with H.", "binding": "Its Sb is bonded to 1 Cu of the surface; 2 of its Cl are each bonded to 1 Cu of the surface.", "bonds_to_the_surface": {"adsorbate Sb (which had bonds to 3 Cl) to surface Cu": {"ang": [2.54], "bond_index_ICOBI": [0.27]}, "adsorbate Cl (which had bonds to 1 Sb) to surface Cu": {"ang": [2.53, 2.55], "bond_index_ICOBI": [0.1, 0.1]}}, "height_of_its_lowest_Sb_over_the_outermost_Cu_ang": 2.46, "its_most_changed_bonds_free_and_adsorbed_ang": {"Sb–Cl": [[2.343, 2.453], [2.342, 2.451], [2.341, 2.404]]}, "angles_free_and_adsorbed_deg": {"at its bonded Sb": [[97.4, 97.4, 97.6], [90.8, 95.5, 97.7]]}, "largest_move_in_the_slab_but_for_H_ang": {"Cu": 0.08}, "shortest_distance_to_its_periodic_images_ang": 6.58}, "parts_of_the_energy_eV": {"straining_the_slab": 0.05, "straining_the_adsorbate": 0.22, "joining_the_two_in_those_shapes": -1.31}, "rVV10's_term_within_the_whole_eV": -0.51, "bader_charges_e": {"net_on_the_adsorbate's_atoms": -0.18, "at_its_closest_bonds_before_and_after": {"adsorbate Sb (which had bonds to 3 Cl)": [1.61, 1.42], "adsorbate Cl (which had bonds to 1 Sb)": [-0.54, -0.54], "surface Cu": [-0.03, -0.13]}}, "dipole_of_the_free_adsorbate_debye": 2.52, "work_function_clean_and_covered_eV": [4.93, 5.27], "d_band_centre_of_the_clean_site_from_the_fermi_level_eV": {"Cu": -2.6}, "vibrations": {"about": "Harmonic and unscaled. The slab is fixed but for atoms bonded to the adsorbate (unless 6.5 or more times as heavy as their partner), so some modes are partly the slab's. The zero-point change is with all of it fixed. The adsorbed list has only modes with over 12% of their kinetic energy on the adsorbate, so it may lack the Cu–Sb stretching against the surface, in which mostly the slab's lighter atom moves. Modes against the surface are rough, and those under 100 cm⁻¹ aren't listed.", "free_per_cm": [377, 354, 352, 148, 119, 119], "adsorbed_per_cm": [308, 269, 261, 140, 120, 100], "change_of_zero_point_energy_on_adsorption_eV": 0.0}, "other_relaxed_structures": [{"binding": "Its Sb is bonded to 1 Cu of the surface; 1 of its Cl is bonded to 1 Cu of the surface.", "closest_bonds": ["adsorbate Sb (which had bonds to 3 Cl) to surface Cu, 2.48 Å", "adsorbate Cl (which had bonds to 1 Sb) to surface Cu, 2.54 Å"], "energy_from_the_same_zero_eV": -1.0}], "structure": {"about": "In Å, from the slab's nearest atom, with z along the outward normal.", "cell_ang": [[10.07, 0.0, 0.0], [-5.035, 8.721, 0.0], [0.0, 0.0, 27.0]], "adsorbate": ["Sb -0.79 -1.98 2.38", "Cl 1.58 -2.62 2.50", "Cl -0.19 0.40 2.50", "Cl -1.29 -2.20 4.72"], "nearest_atoms_of_the_slab": ["Cu 0.00 0.00 0.00", "Cu -1.30 -2.23 -0.10", "Cu 1.28 -2.22 -0.01", "Cu 2.53 -4.41 -0.08", "Cu -1.27 2.17 -0.09", "Cu 3.80 -2.21 -0.09", "Cu 1.26 2.17 -0.09", "Cu -2.55 -0.03 -0.09", "Cu -0.02 -4.41 -0.09", "Cu 2.54 -0.02 -0.09", "Cu -2.53 -4.40 -0.07", "Cu -3.79 -2.21 -0.07"]}}, "as_the_other_functionals_relaxed_it": {"vdW-DF2": {"lattice_longer_by_percent": 5.4, "binding": "Its Sb is near enough to the surface's Cu for a long or partial bond.", "distance_from_its_Sb_to_Cu_ang": 3.2}}, "orbital_levels_from_the_vacuum_eV": {"about": "An empty level within 1.2 eV of the vacuum is left out.", "r²SCAN+rVV10": {"free_adsorbate": {"highest_filled": -7.75, "lowest_empty": -2.57}}}, "runs_below": "They are those on the slab with its adsorbate, and any that ran out of memory. The references' had like inputs, and are left out with their warnings. The first steps were stopped after six on purpose, which the DFT code can call a failure.", "run_times": ["relaxations with a learned potential, and not DFT (68 atoms): 17 s on one shared H100.", "search for poses with the learned potential PET-MAD-S 1.6.0 and D3 (68 atoms): 635 s on 16 vCPUs (Intel Xeon).", "r²SCAN+rVV10 first steps from several poses in the DFT code, 4 runs (68 atoms): 181 to 544 s each on 8 vCPUs (AMD EPYC).", "r²SCAN+rVV10 relaxation, 4 runs (68 atoms): 178 to 531 s each on 8 vCPUs (AMD EPYC, Intel Xeon).", "r²SCAN+rVV10 forces at displaced structures, for vibrations, in the DFT code (68 atoms): 3,011 s on 8 vCPUs (AMD EPYC).", "r²SCAN+rVV10 single point, 3 runs (68 atoms): 263 to 698 s each on 16 vCPUs (AMD EPYC).", "rev-vdW-DF2 relaxation, 2 runs (68 atoms): 88 to 263 s each on 8 vCPUs (AMD EPYC, Intel Xeon).", "rev-vdW-DF2 single point, 2 runs (68 atoms): 64 to 79 s each on 16 vCPUs (AMD EPYC).", "vdW-DF2 relaxation, 2 runs (68 atoms): 106 to 656 s each on 8 vCPUs (AMD EPYC, Intel Xeon).", "vdW-DF2 single point, 2 runs (68 atoms): 89 to 97 s each on 16 vCPUs (AMD EPYC)."]}